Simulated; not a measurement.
{"formula": "RhPd8Ag2", "space_group": "C2/m", "property": "Bader charges", "method": {"name": "r²SCAN, with Bader's analysis of the density", "program": "our DFT code", "known_error": "In our tests on over 100 crystals, our DFT code's and VASP's mean charges of an element differed by 0.01 e in the median, and by about 0.3 e at most, in perchlorates, where our DFT code's match a calculation with all the electrons."}, "notes": ["A Bader charge is not an oxidation state: in a salt it's usually smaller, and in an alloy it also counts how the atoms share the space.", "Our own script averages the atoms' charges, and gives any maximum of the density on a bond between two like atoms of a non-metal or metalloid to those atoms.", "Electrons between the atoms, as in an electride, count as an atom's unless the density has a maximum there.", "The remaining notes are on the crystal's structure and ground state.", "r²SCAN can give a metal moments that are too large, or that the real one lacks, and can choose the wrong order."], "caution": "The crystal's structure or ground state is in some doubt; see the notes after the results.", "values": {"mean_charges_e": {"Rh": 0.16, "Pd": -0.05, "Ag": 0.13}, "mean_basin_volumes_Å3": {"Rh": 14.9, "Pd": 15.4, "Ag": 15.2}}, "structure": {"cell": {"a": 14.221, "b": 3.928, "c": 6.233, "beta": 105.18}, "sites": [["Rh", "2a", 0, 0, 0], ["Pd", "4i", 0.0879, 0, 0.447], ["Pd", "4i", 0.1798, 0, 0.9089], ["Pd", "4i", 0.367, 0, 0.8272], ["Pd", "4i", 0.4559, 0, 0.2729], ["Ag", "4i", 0.2736, 0, 0.3635]], "relaxed_in": "r²SCAN", "starting_structure": "a calculated one from the Alexandria database"}, "ground_state": {"method": "r²SCAN", "program": "our DFT code", "energy_above_hull_meV_per_atom": 39, "magnetic_order": "ferromagnetic"}, "notes_on_the_results": {"notes": ["The remaining notes are on the crystal's structure and ground state.", "The ground state leaves out spin–orbit coupling, which is strong on Rh, and can change or remove the moments, and with them the order and any gap."]}, "run_times": {"this_property": ["Our DFT code, r²SCAN single point with Bader charges (11 atoms, 640 k-points, spin-polarised): 1.8 min on 16 vCPUs (Intel Xeon)."]}}